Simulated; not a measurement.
{"material": "amorphous SiO₂/largely crystalline HfO₂ with an oxide layer of 50% Nb and 50% Sc", "family": "dipole layers between amorphous silica and largely crystalline hafnia", "design": {"dopant": "Sc", "codopant": "Nb", "share": 50}, "added_cations_1e14_per_cm2": {"Nb": 3.63, "Sc": 3.63}, "method": "Learned potentials made this structure. NEP89 quenched the two films, and PET-MAD relaxed them, and then, with every mass set to 25 u, melted the middle of the stack at 5000 K, held it at 3200 K for 4.5 ps, cooled it to 1400 K in 9 ps and then to 100 K, and relaxed it. r²SCAN at 500 eV (PAW, Γ point, dipole correction) then relaxed it for up to 12 steps, towards 0.12 eV/Å. Atoms tagged 0 stayed where the potentials put them, and those tagged 2 moved as one body. The undoped stacks' and crystalline oxides' values were calculated beforehand in the DFT code, with the same PAW files. A threshold shift is the vacuum step of a blank, which is the same stack with a layer of HfO₂, less this stack's.", "check_against_measurements": "This method missed its check: for six elements, differences between mean shifts were 0.32 V off, where 0.25 was allowed and predicting no change gives 0.44. That supports a large change's direction, and not its size. The other quantities are unchecked. No measured shift was compared for Nb. Measured with Sc alone, in other stacks: −0.05 V for a whole film of its oxide, with fixed charge taken out (Adachi et al., ECS Transactions 11(4), 157, 2007).", "limits": "There is no silicon channel, gate metal or fixed charge, and the layer was put at the interface by hand. The potentials have no explicit long-range electrostatics. PET-MAD's energies favour large dipoles more than r²SCAN's do, so it probably exaggerates differences between layers. The slab's free faces can set its gap. The melt's height is fixed by an assumed volume for each oxide, which the added thickness mostly repeats.", "note": "This is one small glass. Its step scatters from glass to glass by 0.6 to 1.2 V, depending on the layer, so only the mean of many is a prediction. A state's shares are as the DFT code divides it among the atoms, and another division would give other shares.", "zero_of_the_shifts": "The blank only adds HfO₂ to HfO₂, which should shift nothing, yet its vacuum step lies 0.26 ± 0.05 V from that of the stack with no layer, for an unknown cause. So the zero of these shifts is unsure by about that much, and those from the blank were mostly more negative than the measured ones. This layer's mean shift is negative from the blank and positive from the stack with no layer, so the calculation doesn't show which way it moves a threshold.", "threshold_shift_of_all_cells_V": {"mean": -0.1, "standard_error": 0.065, "cells": 128, "mean_from_the_stack_with_no_layer": 0.164}, "r2SCAN": {"vacuum_step_hafnia_less_silica_eV": 0.27, "slab_gap_eV": 3.245, "highest_filled_state_shares": {"O": 0.95, "Si": 0.0, "Hf": 0.05, "Nb": 0.0, "Sc": 0.0}, "lowest_empty_state_shares": {"O": 0.3, "Si": 0.0, "Hf": 0.05, "Nb": 0.6, "Sc": 0.05}, "threshold_shift_V": -2.125, "largest_force_left_eV_per_angstrom": 0.06, "dopants": {"Nb": {"effective_coordination_number": 4.28, "oxygen_bond_angstrom": 1.891, "share_of_its_oxygens_on_Si": 0.0, "share_of_its_oxygens_on_Hf": 0.61}, "Sc": {"effective_coordination_number": 4.91, "oxygen_bond_angstrom": 2.102, "share_of_its_oxygens_on_Si": 0.17, "share_of_its_oxygens_on_Hf": 0.5}}, "Si_O_Si_bridges": 46, "oxygens_on_one_Si": 4, "O_O_bonds": 0}, "structure_from_the_learned_potentials": {"cell_angstrom": [10.5, 10.5, 29.0], "elements": "O O O O O O O O O O Si O O Si O Si O Si Si Si O O Si O Si Si O O O O O O O O O Si Si Si Si O O O O Si Si Si Si O O O O O O Si O Si Si Si O Si Si O O O Si O O O O O O O Hf O O Hf O O O Hf Hf O Hf O Hf Hf Hf Hf O Hf O O Hf O O O Hf Hf Hf O O O O O O O O O O O O Hf Hf O Hf Hf O O O Hf O O Hf O O O O O Hf O O O O O O Hf O O Hf O O O O Hf Nb Sc O O O O Nb O O O O O Nb Nb O O Sc O O Sc O O Sc O", "tags": "000000101001100110010111001110000001011111110011010100101011101010111111111211222211112211212122112222211112221211221211111121212122122122112222111111111111111111111111", "positions_angstrom": [[5.554, 1.892, 6.102], [6.562, 4.452, 5.594], [10.26, 9.547, 7.539], [0.335, 1.472, 8.658], [4.855, 10.169, 7.466], [3.696, 0.195, 5.126], [9.638, 4.774, 11.169], [0.95, 10.071, 5.212], [1.803, 8.39, 11.995], [6.982, 8.707, 7.567], [5.445, 3.518, 6.396], [9.305, 1.236, 15.186], [4.932, 1.142, 11.136], [2.313, 3.588, 6.03], [0.058, 5.784, 7.805], [3.438, 7.552, 9.408], [2.094, 5.608, 12.498], [0.138, 5.9, 6.19], [1.889, 1.726, 8.262], [5.252, 8.016, 13.33], [4.656, 7.613, 8.372], [2.254, 6.816, 8.618], [2.809, 7.07, 12.219], [7.903, 3.692, 9.57], [2.177, 0.62, 5.586], [10.296, 10.442, 8.868], [7.247, 4.502, 12.012], [2.44, 0.497, 11.645], [8.859, 2.26, 11.615], [8.821, 9.131, 5.509], [3.919, 3.954, 5.938], [5.776, 3.847, 7.986], [0.394, 7.495, 5.841], [2.238, 0.575, 7.194], [6.264, 9.827, 5.326], [5.812, 10.276, 11.239], [7.304, 8.705, 5.954], [3.414, 1.654, 10.97], [0.987, 5.947, 9.119], [10.213, 6.903, 12.655], [8.944, 0.191, 9.759], [6.192, 5.646, 9.946], [3.165, 9.093, 9.866], [1.937, 4.178, 11.569], [7.601, 5.665, 6.036], [6.919, 4.729, 8.79], [8.772, 0.619, 11.328], [5.18, 9.308, 12.36], [7.612, 5.646, 7.658], [3.63, 6.801, 10.841], [9.173, 5.46, 5.59], [9.909, 0.078, 12.383], [2.057, 3.175, 7.577], [10.387, 9.056, 5.997], [0.736, 9.725, 9.97], [5.102, 0.3, 5.982], [6.798, 5.989, 11.421], [5.566, 8.991, 8.332], [1.544, 4.7, 10.05], [2.025, 9.612, 10.897], [8.403, 3.731, 11.118], [7.103, 7.134, 5.499], [5.974, 6.796, 12.511], [1.957, 2.213, 5.163], [9.629, 6.392, 11.246], [1.336, 4.87, 5.68], [5.897, 9.492, 9.828], [8.114, 6.906, 11.095], [3.257, 3.202, 11.453], [0.098, 6.907, 10.08], [2.965, 1.623, 9.429], [7.285, 0.187, 11.724], [6.604, 0.8, 19.298], [8.861, 4.421, 19.409], [5.713, 0.554, 17.241], [1.255, 7.176, 22.342], [4.512, 4.271, 19.985], [8.085, 2.009, 20.261], [8.255, 5.811, 23.818], [10.006, 4.511, 23.446], [4.758, 1.927, 22.345], [4.758, 5.808, 23.814], [9.988, 6.156, 19.752], [8.309, 7.128, 20.192], [2.784, 5.101, 19.759], [4.945, 9.317, 16.648], [6.504, 9.76, 23.444], [6.508, 4.515, 23.445], [0.955, 3.353, 12.499], [6.451, 7.806, 19.259], [6.504, 8.288, 22.052], [3.258, 6.277, 18.084], [1.254, 1.926, 22.346], [1.48, 6.921, 20.143], [1.254, 8.616, 23.867], [8.253, 0.558, 23.821], [3.131, 8.155, 19.094], [9.932, 2.677, 19.828], [10.003, 9.762, 23.445], [3.006, 3.037, 22.06], [10.006, 3.038, 22.059], [8.252, 8.617, 23.864], [4.759, 3.368, 23.871], [1.066, 4.283, 15.722], [8.784, 4.283, 16.662], [4.631, 7.211, 20.224], [6.268, 2.92, 18.324], [4.752, 0.558, 23.817], [10.006, 8.287, 22.055], [3.005, 8.289, 22.055], [1.296, 1.92, 20.255], [8.255, 7.176, 22.339], [6.501, 4.328, 19.688], [3.046, 1.283, 17.512], [4.754, 7.176, 22.34], [3.006, 4.511, 23.447], [0.092, 6.328, 17.805], [1.256, 5.807, 23.815], [7.287, 9.552, 19.626], [7.809, 7.783, 15.559], [6.596, 8.137, 17.181], [4.2, 4.2, 15.922], [10.126, 8.788, 13.521], [0.777, 10.218, 17.254], [8.256, 3.368, 23.871], [8.268, 8.874, 13.972], [10.003, 5.759, 21.859], [5.79, 8.33, 14.816], [8.256, 1.925, 22.346], [4.758, 1.41, 20.133], [1.255, 3.365, 23.874], [2.998, 0.51, 21.86], [6.513, 5.863, 18.625], [3.005, 5.76, 21.86], [10.001, 0.509, 21.861], [2.887, 0.942, 19.571], [4.755, 8.616, 23.868], [6.502, 0.51, 21.86], [0.125, 4.237, 17.478], [2.122, 9.695, 19.642], [1.252, 0.557, 23.819], [6.507, 5.76, 21.857], [6.508, 3.038, 22.057], [3.004, 9.763, 23.445], [9.493, 0.413, 16.826], [10.466, 2.12, 13.722], [1.97, 6.543, 15.404], [3.73, 7.449, 13.462], [8.164, 0.869, 17.907], [9.889, 7.095, 15.113], [2.822, 5.187, 16.5], [7.272, 5.918, 14.969], [3.891, 10.436, 15.251], [2.246, 4.039, 17.92], [9.153, 9.016, 16.618], [9.418, 3.95, 14.007], [7.871, 4.176, 15.107], [2.248, 0.322, 16.024], [0.988, 9.323, 14.831], [0.74, 4.402, 19.738], [5.261, 2.447, 16.725], [2.92, 8.741, 17.041], [6.575, 2.888, 15.28], [0.685, 8.068, 16.449], [4.816, 9.174, 18.719], [1.514, 1.569, 14.901], [0.463, 5.576, 14.263], [10.337, 2.286, 17.918]]}, "structure_after_r2SCAN": {"cell_angstrom": [10.5, 10.5, 29.0], "elements": "O O O O O O O O O O Si O O Si O Si O Si Si Si O O Si O Si Si O O O O O O O O O Si Si Si Si O O O O Si Si Si Si O O O O O O Si O Si Si Si O Si Si O O O Si O O O O O O O Hf O O Hf O O O Hf Hf O Hf O Hf Hf Hf Hf O Hf O O Hf O O O Hf Hf Hf O O O O O O O O O O O O Hf Hf O Hf Hf O O O Hf O O Hf O O O O O Hf O O O O O O Hf O O Hf O O O O Hf Nb Sc O O O O Nb O O O O O Nb Nb O O Sc O O Sc O O Sc O", "tags": "000000101001100110010111001110000001011111110011010100101011101010111111111211222211112211212122112222211112221211221211111121212122122122112222111111111111111111111111", "positions_angstrom": [[5.554, 1.892, 6.102], [6.562, 4.452, 5.594], [10.26, 9.547, 7.539], [0.335, 1.472, 8.658], [4.855, 10.169, 7.466], [3.696, 0.195, 5.126], [9.627, 4.75, 11.201], [0.95, 10.071, 5.212], [1.786, 8.318, 11.95], [6.982, 8.707, 7.567], [5.445, 3.518, 6.396], [9.082, 1.121, 15.091], [4.905, 1.123, 11.127], [2.313, 3.588, 6.03], [0.058, 5.784, 7.805], [3.426, 7.495, 9.385], [1.978, 5.53, 12.425], [0.138, 5.9, 6.19], [1.889, 1.726, 8.262], [5.15, 7.962, 13.279], [4.656, 7.613, 8.372], [2.284, 6.707, 8.576], [2.732, 6.972, 12.168], [7.921, 3.713, 9.557], [2.177, 0.62, 5.586], [10.296, 10.442, 8.868], [7.206, 4.499, 11.975], [2.429, 0.428, 11.623], [8.777, 2.222, 11.57], [8.821, 9.131, 5.509], [3.919, 3.954, 5.938], [5.776, 3.847, 7.986], [0.394, 7.495, 5.841], [2.238, 0.575, 7.194], [6.264, 9.827, 5.326], [5.754, 10.244, 11.246], [7.304, 8.705, 5.954], [3.379, 1.614, 10.982], [1.006, 5.873, 9.108], [10.141, 6.911, 12.61], [8.919, 0.181, 9.73], [6.147, 5.631, 9.913], [3.116, 9.033, 9.817], [1.844, 4.082, 11.553], [7.601, 5.665, 6.036], [6.919, 4.729, 8.79], [8.705, 0.587, 11.301], [5.068, 9.276, 12.334], [7.612, 5.646, 7.658], [3.593, 6.725, 10.807], [9.173, 5.46, 5.59], [9.801, 0.012, 12.368], [2.057, 3.175, 7.577], [10.387, 9.056, 5.997], [0.707, 9.706, 9.971], [5.102, 0.3, 5.982], [6.772, 5.984, 11.375], [5.566, 8.991, 8.332], [1.492, 4.585, 10.007], [2.005, 9.546, 10.883], [8.382, 3.72, 11.122], [7.103, 7.134, 5.499], [5.96, 6.817, 12.443], [1.957, 2.213, 5.163], [9.614, 6.369, 11.201], [1.336, 4.87, 5.68], [5.878, 9.478, 9.828], [8.101, 6.866, 10.99], [3.198, 3.148, 11.481], [0.142, 6.851, 10.073], [2.953, 1.608, 9.43], [7.232, 0.135, 11.719], [6.261, 0.509, 19.224], [8.473, 4.15, 19.383], [5.434, 0.278, 17.175], [0.873, 6.842, 22.249], [4.145, 3.964, 19.918], [7.726, 1.706, 20.17], [7.872, 5.477, 23.724], [9.623, 4.177, 23.353], [4.375, 1.593, 22.252], [4.375, 5.474, 23.721], [9.622, 5.872, 19.672], [7.942, 6.832, 20.107], [2.45, 4.826, 19.667], [4.664, 9.059, 16.612], [6.121, 9.426, 23.351], [6.125, 4.181, 23.352], [0.853, 3.238, 12.452], [6.114, 7.526, 19.212], [6.121, 7.954, 21.959], [2.923, 6.02, 17.995], [0.872, 1.592, 22.253], [1.127, 6.634, 20.05], [0.871, 8.282, 23.774], [7.87, 0.224, 23.728], [2.784, 7.878, 19.038], [9.557, 2.416, 19.734], [9.62, 9.428, 23.352], [2.624, 2.703, 21.967], [9.623, 2.704, 21.965], [7.87, 8.283, 23.771], [4.376, 3.034, 23.778], [0.8, 4.077, 15.612], [8.488, 4.025, 16.599], [4.25, 6.895, 20.143], [5.931, 2.654, 18.25], [4.369, 0.224, 23.723], [9.623, 7.953, 21.962], [2.622, 7.955, 21.961], [0.915, 1.636, 20.153], [7.872, 6.842, 22.246], [6.144, 4.054, 19.639], [2.791, 1.037, 17.451], [4.372, 6.842, 22.247], [2.624, 4.177, 23.354], [-0.272, 6.077, 17.718], [0.873, 5.473, 23.722], [6.988, 9.273, 19.514], [7.581, 7.623, 15.525], [6.33, 7.873, 17.14], [3.947, 3.947, 15.848], [9.884, 8.728, 13.524], [0.503, 10.082, 17.209], [7.873, 3.034, 23.778], [8.026, 8.72, 13.908], [9.62, 5.425, 21.766], [5.628, 8.231, 14.785], [7.873, 1.591, 22.253], [4.404, 1.106, 20.049], [0.872, 3.031, 23.781], [2.615, 0.176, 21.767], [6.133, 5.586, 18.57], [2.623, 5.426, 21.767], [9.618, 0.175, 21.768], [2.526, 0.678, 19.495], [4.372, 8.282, 23.775], [6.12, 0.176, 21.767], [-0.148, 4.009, 17.373], [1.779, 9.427, 19.543], [0.87, 0.223, 23.726], [6.124, 5.426, 21.764], [6.125, 2.704, 21.964], [2.621, 9.429, 23.352], [9.236, 0.297, 16.755], [10.321, 2.048, 13.734], [1.74, 6.334, 15.326], [3.668, 7.309, 13.408], [7.853, 0.641, 17.802], [9.654, 6.945, 15.054], [2.561, 4.926, 16.405], [7.052, 5.752, 14.928], [3.636, 10.173, 15.205], [1.953, 3.779, 17.814], [8.929, 8.87, 16.519], [9.208, 3.845, 13.936], [7.629, 3.997, 15.02], [1.994, 0.103, 15.952], [0.782, 9.157, 14.825], [0.377, 4.125, 19.597], [5.014, 2.188, 16.616], [2.58, 8.494, 16.981], [6.33, 2.708, 15.162], [0.429, 7.887, 16.435], [4.488, 8.882, 18.663], [1.356, 1.405, 14.828], [0.249, 5.471, 14.201], [10.016, 2.064, 17.811]]}, "run_times": ["melt and quench of 2 cells with the learned potential PET-MAD, 64 runs (168 atoms): 2,104 to 5,550 s each on 4 vCPUs (AMD EPYC, Intel Xeon).", "r²SCAN relaxation, 128 runs (168 atoms): 101 to 1,248 s each on 16 vCPUs (AMD EPYC, Intel Xeon).", "HSE06 single point, 4 runs (168 atoms): 422 to 907 s each on 16 vCPUs (AMD EPYC, Intel Xeon)."]}